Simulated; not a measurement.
{"step": "CH3CH(CH2)CH3* → CH3C(CH2)CH3* + H*", "abbreviations": {"CH3CH(CH2)CH3": "isobutyl, C4H9"}, "face": "Al₃Ta(110)", "about": "Part of a network of reactions for the thermal atomic layer deposition of Al3Ta on itself. The slab was cut from the crystal at rev-vdW-DF2's lattice (a = 3.846, c = 8.550 Å), and is 8.1 Å thick, with its lowest 57% of atoms held and Al outermost. In rev-vdW-DF2 it had the lowest surface energy of 23 endings of 9 low-index faces that aren't polar, each in its smallest cell, at chemical potentials midway between those of the film's equilibria with its two neighbouring solids. In rev-vdW-DF2's tests of this slab with Cl, CO and an adatom, a finer k-mesh than the energies' moved an energy of adsorption by up to 0.01 eV (0.7%), a wider cell (where the site was the same) by 0.01 eV (0.6%), and more held layers by 0.04 eV (2.3%), where the percentages are of those energies' mean size.", "method": "Plane-wave PAW DFT in our DFT code. rev-vdW-DF2 made the structures and vibrations, from starts that learned potentials proposed, and r²SCAN+rVV10, optB88-vdW and RPBE are single points on those structures. optB88-vdW is close kin to rev-vdW-DF2, so their agreement shows little, and RPBE has no dispersion, so it binds large fragments too weakly. A star marks what is adsorbed. Each fragment is alone in its cell on a clean face, where a film that grows is crowded and rough. Energies are electronic, with no zero-point energy unless they say so. The slab is Al66Ta18, with its lowest 48 atoms held, in a cell of 1.40 nm² by 27.5 Å, with a dipole correction. Its k-mesh is 2×2 shifted for structures and 3×3 for energies, which are extrapolated from a Gaussian smearing of 0.2 eV. Each energy had a search for lower electronic states. rev-vdW-DF2's also tested for a magnet, and the other methods have spin only where it found one. Wavenumbers are with the slab held still, so by the reduced mass the stretch of a bond to one of its atoms is too low, by up to about half where that atom is much the lighter. Reactants and products are each at their lowest found, and apart, from runs that aren't among those timed here. Atoms count as bonded within 1.22 times the sum of their covalent radii plus 0.1 Å, and hollows of different stacking aren't told apart.", "search": "The learned potential PET-MAD began 18 scans and 40 guesses with the bonds half made, and refined the lowest, which it also tried at 24 other places. Another learned potential climbed from 32 copies of the lowest tops. DFT tried 4 of the lowest paths, and a lower one may exist. Moves between sites and conformers are taken to be faster than the step. One calculator jumped between all these structures, which is the likely cause of any warning on its trajectory's energy.", "known_errors": ["Against 15 barriers of small molecules on Ru, Rh, Ir and NiAl, derived from measurements (three are those of functionals that match molecular beams, one of them RPBE), the mean absolute error was 0.41 eV (46% of the mean size) in rev-vdW-DF2, 0.50 (55%) in r²SCAN+rVV10, 0.35 (39%) in optB88-vdW and 0.16 (18%) in RPBE. On average rev-vdW-DF2 put the 7 from the gas 0.56 eV (77%) too low, the 5 splittings on the surface 0.29 eV (31%) too low and the 3 recombinations 0.28 eV (22%) too high. In rev-vdW-DF2, 29 differences between them of over 0.2 eV (0.87 on average) were 58% off, and 86% had the right sign. So rev-vdW-DF2 missed our pass mark (0.2 eV and 25%, with differences under 50% off and 85% right in sign). RPBE met it. Trends between faces are barely tested. No measured case had a halogen, a precursor or a large ligand, or was on Mo or a silicide.", "A random 162 steps were searched again on PET-MAD alone, about three times as hard and from another seed. In rev-vdW-DF2 its top was over 0.1 eV lower (about 14% of a typical barrier) in 24, and that much higher in 11. Only 10 of the lower ones were converged saddles that lead to the products, and those were at most 0.5 eV lower.", "As a test of the program alone, VASP made r²SCAN+rVV10 single points on the same structures for 1099 steps of smaller fragments without spin. Its barriers differed from our DFT code's by a mean 0.004 eV (0.6% of their mean size), and by at most 0.03."], "outcome": "The top is a saddle that was converged on DFT's forces, with a negative curvature along its mode. DFT relaxations from its two sides gave the structures before and after it. Those could stop at 0.05 eV/Å, so either may be a shelf and no true minimum.", "top_above_the_reactants_eV": {"rev-vdW-DF2": 0.95, "r²SCAN+rVV10": 1.0, "optB88-vdW": 0.94, "RPBE": 1.02, "range": "0.08 eV, 8% of their mean size (0.06 eV without RPBE)"}, "reaction_energy_eV": {"rev-vdW-DF2": 0.73, "r²SCAN+rVV10": 0.74, "optB88-vdW": 0.73, "RPBE": 0.8, "range": "0.07 eV, 9% of their mean size (0.01 eV without RPBE)", "signs": "agree"}, "rates": {"about": "By transition-state theory, at kT/h over the highest in free energy of the top and the two sides, with no tunnelling, diffusion or count of equivalent paths. Where two fragments meet, a constant is per site, and is to be multiplied by both coverages. The adsorbate's atoms vibrate harmonically on a rigid slab, with imaginary modes and those under 50 cm⁻¹ raised to that, which understates the entropy of what is loosely bound.", "°C": [200, 300, 400], "forward": {"rev-vdW-DF2_zero_point_change_to_the_top_eV": -0.15, "rev-vdW-DF2_prefactor_over_the_top_at_300_°C_per_s": "6.6e+12", "log10_rate_constant_per_s": {"rev-vdW-DF2": [4.2, 5.8, 6.9], "r²SCAN+rVV10": [3.7, 5.4, 6.6], "optB88-vdW": [4.3, 5.9, 7.0], "RPBE": [3.5, 5.2, 6.4], "range": [0.8, 0.7, 0.6], "range_without_RPBE": [0.6, 0.5, 0.4]}}, "backward": {"rev-vdW-DF2_zero_point_change_to_the_top_eV": 0.0, "rev-vdW-DF2_prefactor_over_the_top_at_300_°C_per_s": "1.6e+12", "log10_rate_constant_per_s": {"rev-vdW-DF2": [9.8, 10.2, 10.5], "r²SCAN+rVV10": [9.4, 9.9, 10.2], "optB88-vdW": [9.9, 10.3, 10.6], "RPBE": [9.9, 10.3, 10.6], "range": [0.5, 0.4, 0.4], "range_without_RPBE": [0.5, 0.4, 0.4]}}}, "in_rev-vdW-DF2": {"apart": {"CH3CH(CH2)CH3*": "C to 1 Al", "CH3C(CH2)CH3*": "no bond to the slab", "H*": "H to 2 Al"}, "along_the_path": {"before": {"eV_against_the_top_on_the_structures_mesh": -0.95, "parting_C4–H5_Å": 1.12, "bonded": "C to 1 Al"}, "top": {"eV_against_the_top_on_the_structures_mesh": 0.0, "parting_C4–H5_Å": 2.03, "bonded": "C to 1 Al; H to 1 Al"}, "after": {"eV_against_the_top_on_the_structures_mesh": -0.1, "parting_C4–H5_Å": 3.07, "bonded": "H to 1 Al"}}, "at_the_top": {"bonds_to_the_slab_Å": {"C1–Al(s)": [2.27], "H5–Al(s)": [1.63]}, "own_bonds_Å": {"C1–C4": 1.39, "C4–C6": 1.5, "C4–C10": 1.5}, "bader_charge_e": -0.82, "bader_charges_e": {"C1": -0.39, "C4": 0.02, "C6": 0.03, "C10": 0.03}, "work_function_eV": {"clean": 4.01, "with_it": 3.66}, "largest_move_of_a_slab_atom_Å": 0.17, "wavenumbers_cm-1": "210i 41 63 82 129 146 199 215 314 393 413 498 606 733 799 813 906 968 1015 1019 1040 1280 1333 1344 1359 1412 1415 1425 1441 1490 1688 2903 2906 2958 2984 2986 3023 3033 3076", "structure_Å": "C1 0.00 0.00 2.42; H2 0.55 0.95 2.37; H3 0.61 -0.91 2.49; C4 -1.22 0.00 3.09; H5 -2.74 -0.17 1.77; C6 -1.84 1.30 3.49; H7 -1.32 1.69 4.39; H8 -1.72 2.05 2.69; H9 -2.91 1.20 3.73; C10 -1.72 -1.26 3.73; H11 -1.29 -1.34 4.74; H12 -1.40 -2.15 3.16; H13 -2.82 -1.27 3.82; Al(s) -0.25 -0.11 0.17; Al(s) -3.00 -0.15 0.16"}}, "run_times": ["a search for a fragment's poses with the learned potential PET-MAD (97 atoms): 463 s on 16 vCPUs (AMD EPYC).", "a search for a step's saddles with the learned potential PET-MAD (97 atoms): 1,359 s on 16 vCPUs (Intel Xeon).", "rev-vdW-DF2 search for a saddle and its ends in our DFT code, with the learned potential PET-MAD choosing the steps, 2 runs (97 atoms): 1,061 to 2,272 s each on 16 vCPUs (Intel Xeon).", "rev-vdW-DF2 relaxation of a slab in our DFT code (84 atoms): 35 s on 16 vCPUs (AMD EPYC).", "rev-vdW-DF2 single point on a slab in our DFT code, with a search for lower electronic states, 3 runs (84 to 97 atoms): 17 to 372 s each on 16 vCPUs (AMD EPYC, Intel Xeon).", "r²SCAN+rVV10 single point on a slab in our DFT code, with a search for lower electronic states, 2 runs (84 to 97 atoms): 101 to 243 s each on 16 vCPUs (AMD EPYC, Intel Xeon).", "optB88-vdW single point on a slab in our DFT code, with a search for lower electronic states, 2 runs (84 to 97 atoms): 38 to 264 s each on 16 vCPUs (AMD EPYC, Intel Xeon).", "RPBE single point on a slab in our DFT code, with a search for lower electronic states, 2 runs (84 to 97 atoms): 43 to 86 s each on 16 vCPUs (AMD EPYC).", "searches for saddles and their ends with a learned potential, and not DFT (97 atoms): 18 s on one shared H100.", "rev-vdW-DF2 force constants of an adsorbate by finite differences in our DFT code, 3 runs (97 atoms): 498 to 947 s each on 16 vCPUs (AMD EPYC, Intel Xeon)."]}